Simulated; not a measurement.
{"formula": "Ba3CrPu2O9", "space_group": "P3m1", "property": "magnetic ground state among collinear orders", "method": {"name": "r²SCAN+U (U = 1 eV on Cr and 1 eV on Pu)", "program": "dft", "known_error": "On oxides and halides with a U in our tests, it told rightly whether a magnet has a net moment or is an antiferromagnet in 158 of 184, missed measured ordered moments by 0.3 μB on average, and gave an order to 10 of 11 that really have none."}, "notes": ["The moments are spins alone, and a site's is that within a sphere whose radius is about 0.4 of its atom's shortest bond.", "A label such as Pu1 counts that element's sites, in the structure's order.", "The values with spin–orbit coupling rest on a further run, with no atom moved and the spins started along c. All the others leave it out. A small change in an actinide's spin doesn't show that the coupling matters little.", "The moments on plutonium are the spins alone, without the orbital moment, which opposes the spin and is usually as large or larger. The real moments on plutonium, and their order, may be quite different, or they may vanish.", "In our tests on oxides, the gap in r²SCAN with a U missed measured ones by 0.5 eV on average, and was about as often too wide as too narrow.", "With a U, an order of the d orbitals can distort a crystal far more than it really does."], "caution": "Some of these results are doubtful; see the notes after them.", "structure": {"cell": {"a": 5.97, "c": 7.381}, "sites": [["Ba", "1a", 0, 0, 0], ["Ba", "1b", "1/3", "2/3", 0.3422], ["Ba", "1c", "2/3", "1/3", 0.6571], ["Cr", "1a", 0, 0, 0.4978], ["Pu", "1b", "1/3", "2/3", 0.8178], ["Pu", "1c", "2/3", "1/3", 0.1817], ["O", "3d", 0.1621, 0.8379, 0.6584], ["O", "3d", 0.4978, 0.5022, 0.9922], ["O", "3d", 0.842, 0.158, 0.3432]], "relaxed_in": "r²SCAN+U (U = 1 eV on Cr and 1 eV on Pu)", "starting_structure": "a calculated one from the Alexandria database"}, "values": {"magnetic_order": "ferrimagnetic", "kind_of_order_is_decided_in_this_method": false, "net_moment_μB_per_formula_unit": 4.0, "magnetisation_T": 0.2, "site_moments_μB": {"Cr": -2.43, "Pu1": 2.77, "Pu2": 3.44, "O2": -0.04}, "with_spin_orbit": {"sizes_of_spin_moments_μB": {"Cr": 2.43, "Pu": {"from": 2.59, "to": 3.27}}, "net_spin_moment_μB_per_formula_unit": 3.67}, "without_it_on_the_same_k_points": {"sizes_of_spin_moments_μB": {"Cr": 2.43, "Pu": {"from": 2.77, "to": 3.44}}, "net_spin_moment_μB_per_formula_unit": 4.0}, "list_of_orders": [{"order": "the ground state's order (spins opposed in all of the Cr–Pu2 pairs at 4.16 Å, all of the Cr–Pu1 pairs at 4.18 Å and none of the Pu1–Pu2 pairs at 4.37 Å)", "energy_meV_per_magnetic_atom": -15.9}, {"order": "spins opposed in all of the Cr–Pu2 pairs at 4.16 Å, all of the Cr–Pu1 pairs at 4.18 Å and all of the Pu1–Pu2 pairs at 4.37 Å", "energy_meV_per_magnetic_atom": -14.3}, {"order": "spins opposed in 2/3 of the Cr–Pu2 pairs at 4.16 Å, 2/3 of the Cr–Pu1 pairs at 4.18 Å and 2/3 of the Pu1–Pu2 pairs at 4.37 Å", "energy_meV_per_magnetic_atom": -11.4}, {"order": "parallel spins", "energy_meV_per_magnetic_atom": 0}]}, "ground_state": {"method": "r²SCAN+U", "program": "dft", "energy_above_hull_meV_per_atom": 25}, "notes_on_the_results": {"notes": ["By their coarse meshes of k-points, the list's energies can be several meV off.", "The crystal's structure is within 0.1 Å of space group P-3m1.", "The crystal's relaxation began in space group P-3m1 with 15 atoms in the primitive cell, and didn't keep that symmetry.", "The magnetic order is undecided, since the lowest states are too close to rank with confidence. One of them has opposed spins and no net moment, and the values are for another. Spins are opposed in all of the Cr–Pu2 pairs at 4.16 Å and in all of the Cr–Pu1 pairs at 4.18 Å. The pairs that O bridges at over 140° are Cr–O–Pu at 4.16 Å (178°) and 4.18 Å (178°), all opposed; and Pu–O–Pu at 4.37 Å (178°), all parallel.", "This is the lowest state found from 16 collinear starts. The list's distances and energies, per Cr or Pu atom, are from rougher runs with fewer k-points, on the structure relaxed from parallel spins. With the two compared states relaxed and with the full k-points, this state lies 17.3 meV per Cr or Pu atom below parallel spins. The gap depends on the order: in r²SCAN+U and on the same k-points, another state, with opposed spins and no net moment, has a gap that is 0.05 eV narrower. The list leaves out further states, from −10.7 up.", "The electrons with a U may settle in several states, and this is the lowest that a search found in this cell. The orbitals with a U have less symmetry than the starting structure, and the atoms were free to follow. A run that starts from free atoms' orbitals, with high parallel spins, ends instead in a metal. That lies 13 meV per atom above the lowest state that a search of the orbitals finds, with both on a starting guess that a learned potential had relaxed and DFT hadn't."]}}